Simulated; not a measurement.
{"formula": "La2GaSi", "space_group": "P2_1/m", "property": "electric field gradients and quadrupole couplings", "method": {"name": "r²SCAN", "program": "dft", "known_error": "In our tests on 74 crystals, none a known magnet or with a U, 83 quadrupole couplings lay typically 10% from the measured ones, but small ones can be far off, and in four salts with nearly degenerate d orbitals Fe's Mössbauer splittings were mostly 1.6 to 3 times too large."}, "notes": ["The gradients are for atoms at rest. Vzz is the tensor's principal value of largest size. A coupling is the size of eQVzz/h, for the isotope's tabulated quadrupole moment Q (Stone, IAEA, INDC(NDS)-0833, 2021). A site's number counts its element's sites in the structure's order.", "The gradients are those of the magnetic state, whose order, uneven filling of the orbitals or slight distortion can give a site a gradient or an asymmetry that the structure's symmetry forbids. Where it makes a site's atoms differ, the largest is given. An NQR line leaves out the hyperfine field of that order, which would split it.", "The remaining notes are on the crystal's structure and ground state.", "r²SCAN can give a metal moments that are too large, or that the real one lacks, and can choose the wrong order."], "caution": "Some of these results are doubtful; see the notes after them.", "values": {"sites": {"La1": {"Vzz_1e21_V_per_m2": null}, "La2": {"Vzz_1e21_V_per_m2": null}, "Ga": {"Vzz_1e21_V_per_m2": 4.5, "asymmetry": 0.99, "isotope": "69Ga", "quadrupole_coupling_size_MHz": 18.6, "highest_NQR_line_MHz": 10.7}, "Si": {"Vzz_1e21_V_per_m2": -1.97, "asymmetry": 0.91}}}, "structure": {"cell": {"a": 6.175, "b": 4.139, "c": 8.925, "beta": 108.34}, "sites": [["La", "2e", 0.2073, 0.25, 0.4286], ["La", "2e", 0.7175, 0.25, 0.929], ["Ga", "2e", 0.6467, 0.25, 0.2815], ["Si", "2e", 0.1533, 0.25, 0.7849]], "relaxed_in": "r²SCAN", "starting_structure": "a calculated one from the Alexandria database"}, "ground_state": {"method": "r²SCAN", "program": "dft", "energy_above_hull_meV_per_atom": 0, "magnetic_order": "antiferromagnetic"}, "notes_on_the_results": {"notes": ["In 10²¹ V/m², Vzz comes out as −2.73 (asymmetry 0.97) at La1 and −3.27 (asymmetry 0.53) at La2. That isn't given as a value, since it changes much with the k-points.", "At Ga, a coarser mesh of k-points changes the gradient by 15%.", "By Löwdin's projections, Ga's p orbital along the axis of Vzz holds 0.68 electrons, and the two across it 0.85 each on average. These counts move charge from anions to cations, so they compare only between sites with like neighbours, and to about 0.03 electron. In our tests an imbalance of under 0.2 electron followed the gradient poorly.", "At Si, a coarser mesh of k-points may change the gradient by up to a quarter, or by 0.04 × 10²¹ V/m² where it is small.", "Where the asymmetry is near 1, Vzz's sign and axis say little."]}, "run_times": {"this_property": ["r²SCAN single point with electric field gradients, 2 runs (16 atoms, spin-polarised): 2.7 min (432 k-points) and 3.4 min (192 k-points) on 16 vCPUs (AMD EPYC).", "r²SCAN single point, 2 runs (16 atoms, 210 k-points, spin-polarised): 2.0 to 4.5 min each on 16 vCPUs (AMD EPYC).", "Together these used 3.4 vCPU-hours."]}}